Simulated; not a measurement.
{"formula": "GaIrS3", "space_group": "P2_1/m", "property": "relaxed structure and formation energy", "method": {"name": "r²SCAN+rVV10", "program": "dft", "known_error": "On layered crystals in our tests, it missed measured formation enthalpies by 0.08 eV per atom and volumes by 1.9% on average. Its competing phases and elements may have used any of our builds. Put on one zero, their energies agreed within 0.13 meV per atom in nine of ten, but about one magnetic run in fifty ended in another state."}, "notes": ["A learned potential took the relaxation's first steps, and DFT finished it. No distortion of lower symmetry was looked for, except any that an order of spins or orbitals brings, so the crystal may be unstable against one.", "The values with spin–orbit coupling rest on a further run, with no atom moved. All the others leave it out.", "The hull is built from a list of measured and predicted phases of these elements, in the same method. Most of those were relaxed by a learned potential and then loosely by DFT, which in a few left the potential's cell as it was.", "In our tests the cohesive energies of 22 transition metals missed by 0.4 eV per atom on average, and a compound carries its elements' errors in proportion.", "A label such as S1 counts that element's sites, in the structure's order.", "Our list of phases has no other structure of this formula, so none was compared.", "The gap in r²SCAN+rVV10 is typically 20 to 30% too narrow, by our tests."], "values": {"formation_energy_eV_per_atom": -0.577, "energy_above_hull_meV_per_atom": 90, "cohesive_energy_eV_per_atom": 4.55, "band_gap_eV": 1.16, "gap_is_direct": false, "least_direct_gap_eV": 1.41, "density_g_per_cm3": 5.94, "volume_Å3_per_atom": 20.02, "magnetic_order": "none", "formation_energy_with_spin_orbit_eV_per_atom": -0.578, "band_gap_with_spin_orbit_eV": 1.15, "least_direct_gap_with_spin_orbit_eV": 1.43, "dimensions_of_bonding": 2, "is_polar": false, "nearest_neighbours_Å": {"Ga–S": 2.22, "Ir–S": 2.35}, "neighbours": {"Ga": "4 S (1 at 2.22, 2 at 2.30 and 1 at 2.45 Å) [GaS₄, with angles of 87, 103, 115 and 141°]", "Ir": "6 S at 2.35 to 2.40 Å [IrS₆ octahedron, angles 81 to 100°]", "S1": "2 Ga at 2.30 Å and 1 Ir at 2.35 Å", "S2": "1 Ga at 2.22 Å and 2 Ir at 2.38 Å", "S3": "3 Ir (2 at 2.39 and 1 at 2.40 Å) and 1 Ga at 2.45 Å"}, "shortest_distances_of_other_pairs_Å": {"Ga–Ir": 3.43, "Ir–Ir": 3.59, "Ga–Ga": 3.61}, "lowest_mixture_of_other_formulas": [{"formula": "Ga2S3", "space_group": "Cc", "share_of_atoms": 0.5, "formation_energy_eV_per_atom": -0.816, "structure_is_from": "the Materials Project"}, {"formula": "Ir2S3", "space_group": "Pbcn", "share_of_atoms": 0.5, "formation_energy_eV_per_atom": -0.517, "structure_is_from": "the Materials Project"}], "energy_above_that_mixture_meV_per_atom": 90}, "structure": {"cell": {"a": 6.079, "b": 3.608, "c": 9.215, "beta": 97.86}, "sites": [["Ga", "2e", 0.0214, 0.25, 0.2552], ["Ir", "2e", 0.4586, 0.25, 0.8302], ["S", "2e", 0.146, 0.25, 0.6498], ["S", "2e", 0.3902, 0.25, 0.2928], ["S", "2e", 0.7091, 0.25, 0.0559]], "relaxed_in": "r²SCAN+rVV10", "before_relaxation": {"source": "a calculated one from the Alexandria database", "space_group": "P2_1/m", "cell": {"a": 6.15, "b": 3.653, "c": 9.923, "beta": 98.27}, "sites": [["Ga", "2e", 0.0151, 0.25, 0.2422], ["Ir", "2e", 0.4643, 0.25, 0.8402], ["S", "2e", 0.1522, 0.25, 0.668], ["S", "2e", 0.3849, 0.25, 0.2732], ["S", "2e", 0.7008, 0.25, 0.0561]]}}, "notes_on_the_results": {"notes": ["Through its 4 S, Ga shares edges with 2 Ir, and corners with 2 Ga (Ga–S–Ga 103°) and 3 Ir. Through its 6 S, Ir shares edges with 2 Ga and 4 Ir, and corners with 3 Ga.", "The strongest bonds, judged by their lengths, form layers, and the shortest contact between those is S–S at 3.56 Å.", "The formation energy is relative to α-Ga, fcc Ir and orthorhombic S₈.", "No moments survive from a start with parallel spins.", "The band gap is indirect, from the zone-boundary point k = (0.5, 0, −0.5) to Γ. The least direct gap lies at a point near k = (0.5, 0, −0.33). Here k is in the reciprocal axes of the conventional cell."]}, "run_times": {"relaxation_and_ground_state": ["The learned potential PET-MAD, first guess at the structure, which DFT may not use (10 atoms): 9 s on 4 vCPUs (Intel Xeon).", "r²SCAN+rVV10 single point, 2 runs (10 atoms): 7 s (36 k-points) and 14 s (48 k-points, spin-polarised) on 4 vCPUs (AMD EPYC).", "r²SCAN+rVV10 relaxation, 2 runs (10 atoms): 8 s (192 k-points, 2 steps) and 9 s (48 k-points, 8 steps) on 16 vCPUs (AMD EPYC).", "r²SCAN+rVV10 single point with band energies (10 atoms, 48 k-points, bands at 114 k-points): 8 s on 16 vCPUs (AMD EPYC).", "r²SCAN+rVV10 single point with band energies (10 atoms, 48 k-points, bands at 32 k-points): 11 s on 4 vCPUs (AMD EPYC).", "r²SCAN+rVV10+SOC single point with band energies (10 atoms, 36 k-points, bands at 15 k-points): 8 s on 16 vCPUs (AMD EPYC).", "Together these used 12 vCPU-minutes."]}}